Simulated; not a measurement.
{"formula": "GeAt4O12", "space_group": "P-1", "property": "point defect", "of": {"defect": "O vacancy", "site": ["O", "2i", 0.1593, 0.2391, 0.8773]}, "method": {"name": "DD-RSH-CAM supercell at one k-point, with the atoms held where r²SCAN left them after a search in PBEsol, and corrected for its size", "program": "VASP 6.6.1, with our DFT code for the band gap and the permittivities, and pydefect 0.10.1 for the correction", "known_error": "Seven anion vacancies' levels were 0.2 eV from measured ones on average."}, "notes": ["In our tests on nine oxides of Zn, Cd or main-group metals, DD-RSH-CAM's gap was always wider than the measured one, by 0.7 eV on average. So this gap may be too wide, and levels may lie nearer one edge or both than is given.", "The remaining notes are on the crystal's structure and ground state.", "Nearly all the compounds of At from which the hull is built are copies of like elements' compounds, so a missing competing phase is likelier than usual.", "Spin–orbit coupling, left out unless a result names it, is strong in At. In our r²SCAN tests it raised four astatides' formation energies by 0.2 eV per At atom, lowered KAtF₄'s by as much, and narrowed the astatides' gaps by up to 0.9 eV.", "The gap in r²SCAN is typically 20 to 30% too narrow, by our tests.", "With spin–orbit coupling a gap in r²SCAN is usually too narrow, so it needn't be nearer the real one than the gap without."], "caution": "Some of these results are doubtful; see the notes after them.", "values": {"host_band_gap_eV": 4.1, "stable_charges": [2, 0], "further_charges_may_be_stable": true, "transition_levels": [{"charges": "+2/0", "above_valence_band_eV": 1.7, "below_conduction_band_eV": 2.4}]}, "structure": {"cell": {"a": 5.065, "b": 6.019, "c": 8.132, "alpha": 88.39, "beta": 87.1, "gamma": 89.83}, "sites": [["Ge", "1a", 0, 0, 0], ["At", "2i", 0.0113, 0.7181, 0.3345], ["At", "2i", 0.4894, 0.7794, 0.728], ["O", "2i", 0.1593, 0.2391, 0.8773], ["O", "2i", 0.1894, 0.0426, 0.1934], ["O", "2i", 0.179, 0.5712, 0.6087], ["O", "2i", 0.2694, 0.1092, 0.5484], ["O", "2i", 0.2723, 0.8001, 0.9319], ["O", "2i", 0.3437, 0.4954, 0.2167]], "relaxed_in": "r²SCAN", "starting_structure": "a guess, made by putting other elements into another crystal's structure, with its cell estimated from like compounds, by learned potentials and a fit to DFT's volumes"}, "ground_state": {"method": "r²SCAN", "program": "our DFT code", "energy_above_hull_meV_per_atom": 58, "magnetic_order": "none"}, "notes_on_the_results": {"notes": ["Charges from +2 to 0 were calculated, in a supercell of 68 atoms whose images lie 10.1 Å apart. There, at one mean-value k-point, away from Γ, VASP relaxed nine defect structures with PBEsol, and then, with r²SCAN, the best at each charge that the defect held. A relaxation stops, often at its first step in the second functional, once it is predicted to gain under 4 meV more in the first or 8 meV in the second, and that gain is counted. One that runs out of steps may have up to 50 meV left. The size correction (after Kumagai and Oba) uses a static permittivity of 14 to 34 by axis. Of three sites it is on the one that is lowest at a charge of +2, by 0.23 and 0.45 eV in PBEsol. Its other charges were started only there, and on another site its levels may differ. Of the six sites that O has, only three were calculated.", "VASP then ran DD-RSH-CAM on three of the defect's structures and on the perfect cell, with the atoms held. Those are the states that were stable in r²SCAN or might become so, and the hybrid hasn't tested any other charge. The valence-band top is the perfect cell's highest level, moved by r²SCAN's step from its k-point to the true top, and the gap of 4.1 eV is DD-RSH-CAM's by our DFT code. These values leave out spin–orbit coupling, which narrows the ground state's gap by 0.44 eV. DD-RSH-CAM's share of exact exchange falls from 100% at short range to 19% at long range, which is the inverse of the crystal's electronic permittivity, and is half way between at 0.4 Å.", "As the Fermi level rises through the gap, the defect's charge goes from +2 to 0. (+2/0) lies 1.70 eV above the valence-band top and 2.40 eV below the conduction-band bottom. It takes more than one electron at once (negative U), and there the charge +1 lies 0.22 eV higher. No negative state was found to be stable in the gap.", "Counting from the valence-band top, the study from r²SCAN's energies, in HSE06's gap of 3.3 eV, has (+2/0) at 1.27 eV. That puts (+2/0) 2.03 eV below HSE06's conduction-band bottom.", "At a charge of +2, its nearest Ge (at first 1.89 Å away) moves about 0.25 Å outwards, and its nearest At (at first 1.98 Å away) moves about 0.05 Å outwards. At a charge of 0, its nearest Ge (at first 1.89 Å away) moves about 0.3 Å outwards, and its nearest At (at first 1.98 Å away) moves about 0.25 Å inwards.", "At a charge of +2, DD-RSH-CAM leaves a force of 2.2 eV/Å, net of any in the perfect cell, on an atom, so that state might gain up to some tenths of an eV by relaxing.", "No run was made at a negative charge, since the search stops where PBEsol shows no level of the defect's own for more electrons, so such a state isn't ruled out."]}, "run_times": {"this_property": ["Our DFT code, r²SCAN DFPT permittivity and Born charges with their ground state (17 atoms, 72 k-points, 384-point k-mesh for the field's response in a reduced basis): 5.1 min on 16 vCPUs (AMD EPYC).", "Our DFT code, RPA@r²SCAN dielectric matrix at one q-point with its ground state (17 atoms, 2 k-points, 1,032 empty bands, 150 eV screening cutoff): 21 s on 16 vCPUs (Intel Xeon).", "Our DFT code, DD-RSH-CAM single point (17 atoms, 40 k-points): 2.3 min on 16 vCPUs (Intel Xeon).", "Our DFT code, DD-RSH-CAM's screened stand-in single point with band energies (17 atoms, 40 k-points, bands at 2 k-points): 96 s on 16 vCPUs (AMD EPYC).", "Our DFT code, r²SCAN single point (17 atoms, 40 k-points): 19 s on 4 vCPUs (Intel Xeon).", "Our DFT code, HSE06 single point with band energies (17 atoms, 40 k-points, bands at 2 k-points): 2.3 min on 16 vCPUs (Intel Xeon).", "Our DFT code, r²SCAN single point with band energies (17 atoms, 80 k-points, bands at 4 k-points): 17 s on 16 vCPUs (Intel Xeon).", "Our DFT code, r²SCAN DFPT Γ-point phonons, permittivity and Born charges with their ground state (17 atoms, 72 k-points, 384-point k-mesh for the field's response in a reduced basis): 45 min on 16 vCPUs (Intel Xeon).", "pydefect, finite-size charge corrections, 10 runs: 2 to 3 s each on 4 vCPUs (Intel Xeon), summing to 21 s.", "Its runs, timed or not, include those on the perfect crystal, and the semilocal search for the defect's structures."]}}